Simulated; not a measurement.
{"formula": "Ga2Ti7O6", "space_group": "C2/m", "property": "shifts of the vibrations at Γ with pressure", "method": {"name": "harmonic modes at Γ, from force constants by perturbation theory in r²SCAN, in cells with 2% less and more volume, with the shape and atoms relaxed", "program": "The DFT code, with our own scripts for the modes and their slopes", "known_error": "In our only test on a metal, Sb, the slope was nearly twice the measured one, while in 14 insulators without moments, half of 62 measured slopes, all under 10 cm⁻¹ per GPa, were met within 0.4."}, "notes": ["A Grüneisen parameter is −d ln ν/d ln V, and a slope is that times the frequency over the bulk modulus, both at zero pressure and 0 K.", "In our tests, two codes' Grüneisen parameters differed by up to 0.15 for lines above 170 cm⁻¹, and mostly by up to 0.4 for those from 90 to 150, and none under 90 was compared. For a line near 90 cm⁻¹ that pressure softens fast, they were −5.9 and −4.4.", "In our tests on 20 non-magnetic metals in r²SCAN, 1.5 times the k-points along each axis changed the highest line's Grüneisen parameter by 3% or less in 18, and by 10 and 14% in the other two.", "The cell's angles change too, so the axes' changes needn't add up to the volume's.", "The k-points can move a metal's low modes far: in our tests a denser mesh raised one by half in one metal, and made a large imaginary one real in another."], "caution": "Some of these results are doubtful; see the notes after them.", "structure": {"cell": {"a": 17.243, "b": 2.964, "c": 7.213, "beta": 105.86}, "sites": [["Ga", "4i", 0.0619, 0, 0.6874], ["Ti", "2a", 0, 0, 0], ["Ti", "4i", 0.2101, 0, 0.6541], ["Ti", "4i", 0.3385, 0, 0.0394], ["Ti", "4i", 0.4259, 0, 0.6194], ["O", "4i", 0.2343, 0, 0.1475], ["O", "4i", 0.3108, 0, 0.5414], ["O", "4i", 0.4193, 0, 0.8831]], "relaxed_in": "r²SCAN", "starting_structure": "a calculated one from the Open Quantum Materials Database"}, "values": {"highest_mode_slope_cm-1_per_GPa": 4.8, "highest_mode_gruneisen_parameter": 1.25, "least_gruneisen_parameter_of_modes_from_50_cm-1": 1.0, "modes": [{"frequency_cm-1": 125, "symmetry": "Ag", "allowed_in": "Raman", "gruneisen_parameter": 1.5, "slope_cm-1_per_GPa": 1.0, "kinetic_energy_and_motion": "Ga 57%, Ti 39%"}, {"frequency_cm-1": 134, "symmetry": "Bu", "allowed_in": "infrared", "gruneisen_parameter": 2.6, "slope_cm-1_per_GPa": 1.9, "kinetic_energy_and_motion": "Ti 91%"}, {"frequency_cm-1": 137, "symmetry": "Au", "allowed_in": "infrared", "gruneisen_parameter": 1.0, "slope_cm-1_per_GPa": 0.8, "kinetic_energy_and_motion": "Ti 58%, Ga 23%, O 20%"}, {"frequency_cm-1": 139, "symmetry": "Bg", "allowed_in": "Raman", "gruneisen_parameter": 1.8, "slope_cm-1_per_GPa": 1.4, "kinetic_energy_and_motion": "Ga 81%, Ti 18%"}, {"frequency_cm-1": 164, "symmetry": "Bu", "allowed_in": "infrared", "gruneisen_parameter": 1.7, "slope_cm-1_per_GPa": 1.6, "kinetic_energy_and_motion": "Ti 74%"}, {"frequency_cm-1": 167, "symmetry": "Au", "allowed_in": "infrared", "gruneisen_parameter": 1.1, "slope_cm-1_per_GPa": 1.0, "kinetic_energy_and_motion": "Ga 43%, Ti 42%, O 15%"}, {"frequency_cm-1": 178, "symmetry": "Bu", "allowed_in": "infrared", "gruneisen_parameter": 1.52, "slope_cm-1_per_GPa": 1.5, "kinetic_energy_and_motion": "Ti 59%, Ga 27%"}, {"frequency_cm-1": 179, "symmetry": "Ag", "allowed_in": "Raman", "gruneisen_parameter": 1.12, "slope_cm-1_per_GPa": 1.1, "kinetic_energy_and_motion": "Ga 66%, Ti 30%"}, {"frequency_cm-1": 180, "symmetry": "Bg", "allowed_in": "Raman", "gruneisen_parameter": 1.91, "slope_cm-1_per_GPa": 1.9, "kinetic_energy_and_motion": "Ti 80%"}, {"frequency_cm-1": 187, "symmetry": "Au", "allowed_in": "infrared", "gruneisen_parameter": 2.11, "slope_cm-1_per_GPa": 2.2, "kinetic_energy_and_motion": "Ti 94%"}, {"frequency_cm-1": 194, "symmetry": "Bu", "allowed_in": "infrared", "gruneisen_parameter": 1.72, "slope_cm-1_per_GPa": 1.9, "kinetic_energy_and_motion": "Ti 61%, Ga 32%"}, {"frequency_cm-1": 210, "symmetry": "Bg", "allowed_in": "Raman", "gruneisen_parameter": 1.44, "slope_cm-1_per_GPa": 1.7, "kinetic_energy_and_motion": "Ti 88%"}, {"frequency_cm-1": 215, "symmetry": "Ag", "allowed_in": "Raman", "gruneisen_parameter": 1.39, "slope_cm-1_per_GPa": 1.7, "kinetic_energy_and_motion": "Ti 74%"}, {"frequency_cm-1": 227, "symmetry": "Bg", "allowed_in": "Raman", "gruneisen_parameter": 1.18, "slope_cm-1_per_GPa": 1.5, "kinetic_energy_and_motion": "Ti 97%"}, {"frequency_cm-1": 238, "symmetry": "Ag", "allowed_in": "Raman", "gruneisen_parameter": 1.47, "slope_cm-1_per_GPa": 1.9, "kinetic_energy_and_motion": "Ti 66%, Ga 20%"}, {"frequency_cm-1": 242, "symmetry": "Au", "allowed_in": "infrared", "gruneisen_parameter": 1.39, "slope_cm-1_per_GPa": 1.9, "kinetic_energy_and_motion": "Ti 90%"}, {"frequency_cm-1": 248, "symmetry": "Bu", "allowed_in": "infrared", "gruneisen_parameter": 1.73, "slope_cm-1_per_GPa": 2.4, "kinetic_energy_and_motion": "Ti 46%, Ga 45%"}, {"frequency_cm-1": 269, "symmetry": "Ag", "allowed_in": "Raman", "gruneisen_parameter": 1.64, "slope_cm-1_per_GPa": 2.5, "kinetic_energy_and_motion": "Ti 89%"}, {"frequency_cm-1": 278, "symmetry": "Bu", "allowed_in": "infrared", "gruneisen_parameter": 1.62, "slope_cm-1_per_GPa": 2.5, "kinetic_energy_and_motion": "Ti 75%, Ga 19%"}, {"frequency_cm-1": 300, "symmetry": "Ag", "allowed_in": "Raman", "gruneisen_parameter": 1.76, "slope_cm-1_per_GPa": 2.9, "kinetic_energy_and_motion": "Ti 64%, Ga 22%"}, {"frequency_cm-1": 310, "symmetry": "Ag", "allowed_in": "Raman", "gruneisen_parameter": 1.46, "slope_cm-1_per_GPa": 2.5, "kinetic_energy_and_motion": "Ti 77%"}, {"frequency_cm-1": 311, "symmetry": "Bu", "allowed_in": "infrared", "gruneisen_parameter": 1.75, "slope_cm-1_per_GPa": 3.0, "kinetic_energy_and_motion": "Ti 69%, O 20%"}, {"frequency_cm-1": 319, "symmetry": "Ag", "allowed_in": "Raman", "gruneisen_parameter": 2.2, "slope_cm-1_per_GPa": 3.9, "kinetic_energy_and_motion": "Ti 81%, O 16%"}, {"frequency_cm-1": 334, "symmetry": "Bu", "allowed_in": "infrared", "gruneisen_parameter": 1.74, "slope_cm-1_per_GPa": 3.2, "kinetic_energy_and_motion": "Ti 75%, O 24%"}, {"frequency_cm-1": 375, "symmetry": "Bu", "allowed_in": "infrared", "gruneisen_parameter": 1.47, "slope_cm-1_per_GPa": 3.1, "kinetic_energy_and_motion": "O 69%, Ti 31%; stretches Ti–O"}, {"frequency_cm-1": 393, "symmetry": "Au", "allowed_in": "infrared", "gruneisen_parameter": 1.96, "slope_cm-1_per_GPa": 4.3, "kinetic_energy_and_motion": "O 76%, Ti 24%; stretches Ti–O"}, {"frequency_cm-1": 405, "symmetry": "Ag", "allowed_in": "Raman", "gruneisen_parameter": 1.08, "slope_cm-1_per_GPa": 2.5, "kinetic_energy_and_motion": "O 76%, Ti 23%"}, {"frequency_cm-1": 405, "symmetry": "Au", "allowed_in": "infrared", "gruneisen_parameter": 2.09, "slope_cm-1_per_GPa": 4.7, "kinetic_energy_and_motion": "O 81%, Ti 19%; stretches Ti–O"}, {"frequency_cm-1": 409, "symmetry": "Bg", "allowed_in": "Raman", "gruneisen_parameter": 1.15, "slope_cm-1_per_GPa": 2.6, "kinetic_energy_and_motion": "O 96%; stretches Ti–O"}, {"frequency_cm-1": 409, "symmetry": "Au", "allowed_in": "infrared", "gruneisen_parameter": 1.23, "slope_cm-1_per_GPa": 2.8, "kinetic_energy_and_motion": "O 86%; stretches Ti–O"}, {"frequency_cm-1": 438, "symmetry": "Bu", "allowed_in": "infrared", "gruneisen_parameter": 1.48, "slope_cm-1_per_GPa": 3.6, "kinetic_energy_and_motion": "O 68%, Ti 32%; stretches Ti–O"}, {"frequency_cm-1": 441, "symmetry": "Bg", "allowed_in": "Raman", "gruneisen_parameter": 1.98, "slope_cm-1_per_GPa": 4.9, "kinetic_energy_and_motion": "O 98%; stretches Ti–O"}, {"frequency_cm-1": 451, "symmetry": "Ag", "allowed_in": "Raman", "gruneisen_parameter": 1.19, "slope_cm-1_per_GPa": 3.0, "kinetic_energy_and_motion": "O 88%; stretches Ti–O"}, {"frequency_cm-1": 460, "symmetry": "Bg", "allowed_in": "Raman", "gruneisen_parameter": 1.12, "slope_cm-1_per_GPa": 2.9, "kinetic_energy_and_motion": "O 90%; stretches Ti–O"}, {"frequency_cm-1": 487, "symmetry": "Bu", "allowed_in": "infrared", "gruneisen_parameter": 1.86, "slope_cm-1_per_GPa": 5.1, "kinetic_energy_and_motion": "O 81%, Ti 19%; stretches Ti–O"}, {"frequency_cm-1": 500, "symmetry": "Ag", "allowed_in": "Raman", "gruneisen_parameter": 1.71, "slope_cm-1_per_GPa": 4.8, "kinetic_energy_and_motion": "O 86%; stretches Ti–O"}, {"frequency_cm-1": 529, "symmetry": "Ag", "allowed_in": "Raman", "gruneisen_parameter": 1.33, "slope_cm-1_per_GPa": 3.9, "kinetic_energy_and_motion": "O 88%; stretches Ti–O"}, {"frequency_cm-1": 532, "symmetry": "Bu", "allowed_in": "infrared", "gruneisen_parameter": 1.44, "slope_cm-1_per_GPa": 4.3, "kinetic_energy_and_motion": "O 79%, Ti 21%; stretches Ti–O"}, {"frequency_cm-1": 563, "symmetry": "Bu", "allowed_in": "infrared", "gruneisen_parameter": 1.7, "slope_cm-1_per_GPa": 5.3, "kinetic_energy_and_motion": "O 86%; stretches Ti–O"}, {"frequency_cm-1": 579, "symmetry": "Bu", "allowed_in": "infrared", "gruneisen_parameter": 1.68, "slope_cm-1_per_GPa": 5.4, "kinetic_energy_and_motion": "O 83%, Ti 16%; stretches Ti–O"}, {"frequency_cm-1": 592, "symmetry": "Ag", "allowed_in": "Raman", "gruneisen_parameter": 1.58, "slope_cm-1_per_GPa": 5.2, "kinetic_energy_and_motion": "O 90%; stretches Ti–O"}, {"frequency_cm-1": 690, "symmetry": "Ag", "allowed_in": "Raman", "gruneisen_parameter": 1.25, "slope_cm-1_per_GPa": 4.8, "kinetic_energy_and_motion": "O 90%; stretches Ti–O"}], "bulk_modulus_GPa": 179, "percent_change_of_axes_for_1_percent_of_volume": {"a": 0.3, "b": 0.35, "c": 0.35}}, "ground_state": {"method": "r²SCAN", "program": "dft", "energy_above_hull_meV_per_atom": 0, "magnetic_order": "none"}, "notes_on_the_results": {"notes": ["If it's really a metal, free electrons largely hide the infrared lines.", "A separate calculation of its harmonic spectrum, by frozen waves, found no imaginary mode at its own wavevectors."]}, "run_times": {"this_property": ["r²SCAN relaxation in a fixed cell, 7 runs (15 atoms, 560 k-points): from 23 s (2 steps) to 45 s (5 steps) on 16 vCPUs (AMD EPYC), summing to 4.1 min.", "r²SCAN DFPT Γ-point phonons with their ground state, 3 runs (15 atoms, 560 k-points): 1.8 to 2.1 h each on 16 vCPUs (AMD EPYC), summing to 5.7 h.", "Together these used 92 vCPU-hours."]}}